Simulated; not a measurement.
{"formula": "BaSr3Ag4", "space_group": "Im-3m", "property": "electric field gradients and quadrupole couplings", "method": {"name": "r²SCAN", "program": "dft", "known_error": "In our tests on 74 crystals, 83 quadrupole couplings of various elements lay typically 10% from the measured ones, and within 25% four times in five, though small ones can be far off."}, "notes": ["The gradients are for atoms at rest. Vzz is the tensor's principal value of largest size. A coupling is the size of eQVzz/h, for the isotope's tabulated quadrupole moment Q (Stone, IAEA, INDC(NDS)-0833, 2021)."], "caution": "Some of these results are doubtful; see the notes after them.", "values": {"sites": {"Ba": {"Vzz_1e21_V_per_m2": 0.0}, "Sr": {"Vzz_1e21_V_per_m2": 1.6, "asymmetry": 0.0, "Vzz_axis": "along ⟨100⟩", "isotope": "87Sr", "quadrupole_coupling_size_MHz": 11.8, "highest_NQR_line_MHz": 1.97}, "Ag": {"Vzz_1e21_V_per_m2": 3.5, "asymmetry": 0.0}}}, "structure": {"cell": {"a": 7.882}, "sites": [["Ba", "2a", 0, 0, 0], ["Sr", "6b", 0, 0.5, 0.5], ["Ag", "8c", 0.25, 0.25, 0.25]], "relaxed_in": "r²SCAN", "starting_structure": "a calculated one from the Alexandria database"}, "ground_state": {"method": "r²SCAN", "program": "dft", "energy_above_hull_meV_per_atom": 60, "magnetic_order": "none"}, "notes_on_the_results": {"notes": ["Among the atoms of Sr, Vzz lies along 3 different directions.", "At Ag, a coarser mesh of k-points may change the gradient by up to a quarter, or by 0.04 × 10²¹ V/m² where it is small.", "The remaining notes are on the crystal's structure and ground state.", "Another structure of this formula, one built by analogy with a form of Sr₃CaAg₄, in space group Pm, lies 56 meV per atom below the crystal."]}, "run_times": {"this_property": ["r²SCAN single point with electric field gradients, 2 runs (8 atoms): 23 s (10×10×10 k-mesh) and 32 s (12×12×12 k-mesh) on 4 vCPUs (Intel Xeon)."]}}